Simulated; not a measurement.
{"series": "Responses to fields and strains: Fluorite oxides with 2 Ba on cation sites and 2 anion vacancies, in a cell of 32 formula units, as a (001) film at +2% strain", "what_changes": "the host", "about": "These values are gathered from the members' own records, and the series may have further members that aren't given here. A pair of members is compared in the methods that have both. The methods disagree on it if two put it in opposite orders, each by more than any stated margin, and it's otherwise too close to tell if one is within that margin. Signs are counted likewise. A percentage is null where the mean size is within the margin. Agreement between methods doesn't show that they're right.", "quantities": [{"quantity": "the polar phase's static permittivity normal to the film", "methods_and_checks": ["DFT, for one domain at 0 K, from structures that the learned potential PET-MAD proposed. Each functional has its own relaxations. Against measurements, the static permittivity of stress-free cells in r²SCAN+rVV10 had errors of −31 to +145% (8 values) in HfO2 and its alloys and −11 to +27% (6 values) in ZrO2 and its alloys."], "members": [{"member": "Hf0.5Zr0.5O2", "r²SCAN+rVV10": 28.3, "r²SCAN": 30.6, "PBEsol": 29.9, "LDA": 26.9}, {"member": "HfO2", "r²SCAN+rVV10": 25.5, "r²SCAN": 27.5, "PBEsol": 27.1, "LDA": 24.6}, {"member": "ZrO2", "r²SCAN+rVV10": 32.9, "r²SCAN": 45.1, "PBEsol": 37.4, "LDA": 30.3}], "agreement": {"margin": 0.3, "all methods": {"on_each_member's_sign": {"agree": 3, "disagree": 0}, "on_each_pair's_order": {"agree": 3, "disagree": 0}}, "r²SCAN against r²SCAN+rVV10": {"on_each_member's_sign": {"agree": 3, "disagree": 0}, "on_each_pair's_order": {"agree": 3, "disagree": 0}, "mean_difference": 5.5, "mean_absolute_difference_as_percent_of_the_mean_size": 19.0, "mean_absolute_difference_in_changes_between_members_as_percent_of_their_mean_size": 137.8}, "PBEsol against r²SCAN+rVV10": {"on_each_member's_sign": {"agree": 3, "disagree": 0}, "on_each_pair's_order": {"agree": 3, "disagree": 0}, "mean_difference": 2.57, "mean_absolute_difference_as_percent_of_the_mean_size": 8.9, "mean_absolute_difference_in_changes_between_members_as_percent_of_their_mean_size": 39.2}, "LDA against r²SCAN+rVV10": {"on_each_member's_sign": {"agree": 3, "disagree": 0}, "on_each_pair's_order": {"agree": 3, "disagree": 0}, "mean_difference": -1.63, "mean_absolute_difference_as_percent_of_the_mean_size": 5.7, "mean_absolute_difference_in_changes_between_members_as_percent_of_their_mean_size": 23.0}}}, {"quantity": "the polar phase's e33, in C/m²", "methods_and_checks": ["DFT, for one domain at 0 K, from structures that the learned potential PET-MAD proposed. Each functional has its own relaxations. Signs are for an axis along the polarisation, as counted from the fluorite structure. This quantity wasn't checked against measurements in HfO2 or ZrO2."], "members": [{"member": "Hf0.5Zr0.5O2", "r²SCAN": -2.19, "PBEsol": -2.19, "LDA": -2.2}, {"member": "HfO2", "r²SCAN": -2.21, "PBEsol": -2.14, "LDA": -2.1}, {"member": "ZrO2", "r²SCAN": -2.88, "PBEsol": -2.82, "LDA": -2.44}]}, {"quantity": "the polar phase's d33 with its plane clamped, in pm/V", "methods_and_checks": ["DFT, for one domain at 0 K, from structures that the learned potential PET-MAD proposed. Each functional has its own relaxations. Signs are for an axis along the polarisation, as counted from the fluorite structure. This quantity wasn't checked against measurements in HfO2 or ZrO2."], "members": [{"member": "Hf0.5Zr0.5O2", "r²SCAN": -7.7, "PBEsol": -7.97, "LDA": -7.4}, {"member": "HfO2", "r²SCAN": -7.42, "PBEsol": -7.43, "LDA": -6.7}, {"member": "ZrO2", "r²SCAN": -11.73, "PBEsol": -11.39, "LDA": -8.5}]}, {"quantity": "the tetragonal phase's static permittivity normal to the film, with its fourfold axis in the film's plane", "methods_and_checks": ["DFT, for one domain at 0 K, from structures that the learned potential PET-MAD proposed. Each functional has its own relaxations. Against measurements, the static permittivity of stress-free cells in r²SCAN+rVV10 had errors of −31 to +145% (8 values) in HfO2 and its alloys and −11 to +27% (6 values) in ZrO2 and its alloys."], "members": [{"member": "Hf0.5Zr0.5O2", "note": "In every method the tetragonal cell has distorted with the cell's own period, and only 27% of the Hf and Zr that could have eight bonds keep them. That can halve its permittivity.", "r²SCAN+rVV10": 34.2, "r²SCAN": 36.9, "PBEsol": 36.7, "LDA": 32.0}, {"member": "HfO2", "note": "In every method the tetragonal cell has distorted with the cell's own period, and only 13 to 27% of the Hf and Zr that could have eight bonds keep them. That can halve its permittivity.", "r²SCAN+rVV10": 31.9, "r²SCAN": 33.8, "PBEsol": 34.4, "LDA": 31.3}], "agreement": {"margin": 0.3, "all methods": {"on_each_member's_sign": {"agree": 2, "disagree": 0}, "on_each_pair's_order": {"agree": 1, "disagree": 0}}, "r²SCAN against r²SCAN+rVV10": {"on_each_member's_sign": {"agree": 2, "disagree": 0}, "on_each_pair's_order": {"agree": 1, "disagree": 0}, "mean_difference": 2.3, "mean_absolute_difference_as_percent_of_the_mean_size": 7.0, "mean_absolute_difference_in_changes_between_members_as_percent_of_their_mean_size": 34.8}, "PBEsol against r²SCAN+rVV10": {"on_each_member's_sign": {"agree": 2, "disagree": 0}, "on_each_pair's_order": {"agree": 1, "disagree": 0}, "mean_difference": 2.5, "mean_absolute_difference_as_percent_of_the_mean_size": 7.6, "mean_absolute_difference_in_changes_between_members_as_percent_of_their_mean_size": 0.0}, "LDA against r²SCAN+rVV10": {"on_each_member's_sign": {"agree": 2, "disagree": 0}, "on_each_pair's_order": {"agree": 1, "disagree": 0}, "mean_difference": -1.4, "mean_absolute_difference_as_percent_of_the_mean_size": 4.2, "mean_absolute_difference_in_changes_between_members_as_percent_of_their_mean_size": 69.6}}}, {"quantity": "the monoclinic phase's static permittivity normal to the film, with its long axis (when stress-free) in the film's plane and its twofold axis in the film's plane", "methods_and_checks": ["DFT, for one domain at 0 K, from structures that the learned potential PET-MAD proposed. Each functional has its own relaxations. Against measurements, the static permittivity of stress-free cells in r²SCAN+rVV10 had errors of −31 to +145% (8 values) in HfO2 and its alloys and −11 to +27% (6 values) in ZrO2 and its alloys."], "members": [{"member": "Hf0.5Zr0.5O2", "r²SCAN+rVV10": 20.6, "r²SCAN": 21.1, "PBEsol": 21.8, "LDA": 20.6}, {"member": "HfO2", "note": "In r²SCAN+rVV10 the monoclinic cell lies 25% of the way from the pure phase to the tetragonal phase, so its permittivity can be far from an undistorted one's.", "r²SCAN+rVV10": 21.6, "r²SCAN": 22.4, "PBEsol": 22.3, "LDA": 21.0}, {"member": "ZrO2", "r²SCAN+rVV10": 22.0, "r²SCAN": 22.6, "PBEsol": 23.2, "LDA": 21.8}], "agreement": {"margin": 0.2, "all methods": {"on_each_member's_sign": {"agree": 3, "disagree": 0}, "on_each_pair's_order": {"agree": 2, "disagree": 0, "too_close_to_tell": 1}}, "r²SCAN against r²SCAN+rVV10": {"on_each_member's_sign": {"agree": 3, "disagree": 0}, "on_each_pair's_order": {"agree": 2, "disagree": 0, "too_close_to_tell": 1}, "mean_difference": 0.633, "mean_absolute_difference_as_percent_of_the_mean_size": 3.0, "mean_absolute_difference_in_changes_between_members_as_percent_of_their_mean_size": 21.4}, "PBEsol against r²SCAN+rVV10": {"on_each_member's_sign": {"agree": 3, "disagree": 0}, "on_each_pair's_order": {"agree": 3, "disagree": 0}, "mean_difference": 1.03, "mean_absolute_difference_as_percent_of_the_mean_size": 4.8, "mean_absolute_difference_in_changes_between_members_as_percent_of_their_mean_size": 35.7}, "LDA against r²SCAN+rVV10": {"on_each_member's_sign": {"agree": 3, "disagree": 0}, "on_each_pair's_order": {"agree": 3, "disagree": 0}, "mean_difference": -0.267, "mean_absolute_difference_as_percent_of_the_mean_size": 1.2, "mean_absolute_difference_in_changes_between_members_as_percent_of_their_mean_size": 42.9}}}]}